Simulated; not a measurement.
{"formula": "RbLiNpSe3", "space_group": "P2_1/m", "property": "effective masses", "method": {"name": "r²SCAN+rVV10 without spin–orbit coupling or phonons, as the bare bands' conductivity masses, averaged over each edge's carriers at 300 K", "program": "The DFT code and BoltzTraP2 26.3.1", "known_error": "We have no test on magnets or on bands as narrow as its electrons', whose masses depend strongly on the functional, and whose real carriers often hop as small polarons."}, "notes": ["A carrier's mass is the harmonic mean over directions.", "The distance to the next band is the least at one k-point, among the states within 0.1 eV of the edge.", "The masses are averaged over magnetic domains.", "The moments are held in their order, which a real crystal may have lost at 300 K. Another order, even of nearly the same energy, can halve or double a heavy mass.", "Values are capped at 50 mₑ. A heavier mass is only rough, and the interpolation's noise can make it far too light.", "In reality an actinide's 5f bands are much changed by spin–orbit coupling and by correlation, which are left out, so the figures for any edge that is made of them are only a rough guide.", "The remaining notes are on the crystal's structure and ground state.", "A partly filled 5f shell has several states in r²SCAN, and a calculation can end in one that is up to 0.1 eV per atom above the lowest, with another gap and another ranking of the magnetic orders.", "The ground state's moments on neptunium are the spins alone, without the orbital moments that spin–orbit coupling brings. The real moments on neptunium, and their order, may be quite different, or they may vanish.", "r²SCAN puts the filled 5f levels of neptunium too high and the empty ones too low, so the real gap may be much wider than r²SCAN's.", "With spin–orbit coupling a gap in r²SCAN+rVV10 is usually too narrow, so it needn't be nearer the real one than the gap without.", "r²SCAN+rVV10 can choose the wrong magnetic order, or give one to a crystal that really has none."], "caution": "Some of these results are doubtful; see the notes after them.", "structure": {"cell": {"a": 9.097, "b": 4.253, "c": 9.578, "beta": 107.25}, "sites": [["Rb", "2e", 0.2105, 0.25, 0.2572], ["Li", "2e", 0.0788, 0.25, 0.5942], ["Np", "2e", 0.681, 0.25, 0.1541], ["Se", "2e", 0.122, 0.25, 0.8691], ["Se", "2e", 0.5332, 0.25, 0.8444], ["Se", "2e", 0.7926, 0.25, 0.453]], "relaxed_in": "r²SCAN+rVV10", "starting_structure": "a calculated one from the Alexandria database"}, "values": {"electron_mass_mₑ": 22, "electron_masses_by_direction_mₑ": {"along [101]": 12, "along b": 19, "at 3° from [10−1]": "over 50"}, "electron_density_of_states_mass_mₑ": 12, "effective_density_of_conduction_states_at_300_K_per_cm3": 1e+21, "distance_to_the_next_conduction_band_of_its_spin_eV": 0.08, "hole_mass_mₑ": 2.5, "hole_masses_by_direction_mₑ": {"along b": 1.5, "along [101]": 1.9, "at 3° from [10−1]": "over 50"}, "hole_density_of_states_mass_mₑ": 4.2, "effective_density_of_valence_states_at_300_K_per_cm3": 2.1e+20, "distance_to_the_next_valence_band_of_its_spin_eV": 0.02}, "ground_state": {"method": "r²SCAN+rVV10", "program": "dft", "energy_above_hull_meV_per_atom": 28, "magnetic_order": "antiferromagnetic"}, "notes_on_the_results": {"notes": ["Electrons: 12.3 mₑ along [101], 19.4 along b and 910 at 3° from [10−1], with a harmonic mean of 22.4. Their density-of-states mass, with all bands and valleys, is 11.8 mₑ. At the edge's own wavevector, the next band of its spin lies 0.11 eV higher. Among the states within 0.1 eV of the edge, that vertical distance falls to about 0.08 eV.", "Holes: 1.53 mₑ along b, 1.91 along [101] and 180 at 3° from [10−1], with a harmonic mean of 2.54. Their density-of-states mass, with all bands and valleys, is 4.18 mₑ. At the edge's own wavevector, the next band of its spin lies 0.15 eV lower. Among the states within 0.1 eV of the edge, that vertical distance falls to about 0.02 eV.", "HSE06 puts a band edge in another valley, so the masses may differ from these.", "The gap of these bands, 1.09 eV, is well under HSE06's, 2.13, so their edges may be other states than the real ones, or have other shapes.", "The magnetic cell is twice as large as the crystal's primitive cell. That folds the bands, so the next band can be the same one, brought from another wavevector.", "The remaining notes are on the crystal's structure and ground state.", "The crystal lies 28 meV per atom above another structure of this formula, one from OQMD in space group Cmcm.", "The ground state's band edges weren't searched for again with spin–orbit coupling, so its gap with that may be too wide."]}, "run_times": {"this_property": ["r²SCAN+rVV10 single point with band energies, 6 runs (24 atoms, 60 k-points, spin-polarised): from 7.8 min (bands at 270 k-points) to 20 min (bands at 320 k-points) on 16 vCPUs, summing to 86 min.", "BoltzTraP2, band interpolation and Boltzmann transport (24 atoms, 26 bands, 569 irreducible k-points): 7 s on 4 vCPUs (Intel Xeon).", "Together these used 23 vCPU-hours."]}}